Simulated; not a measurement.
{"formula": "NaCuO2", "space_group": "C2/m", "property": "refractive index and optical absorption", "method": {"name": "r²SCAN by independent particles, moved to HSE06's gap, without excitons, local fields, phonons or spin–orbit coupling", "program": "dft"}, "notes": ["The onsets share the error of HSE06's gap. In our one test on a compound with trivalent Cu, Ag or Au, the mixed-valent AgO, HSE06's gap was a few tenths of an eV narrower than the measured one, though it often overstates other metals' gaps between d levels.", "Coordinates of k are in the reciprocal axes of the conventional cell.", "The remaining notes are on the crystal's structure and ground state.", "In our tests on oxides and fluorides of Cu or Ag that is beyond divalent, the gap in r²SCAN was typically 45 to 65% narrower than HSE06's, which may itself be too wide."], "caution": "Some of these results are doubtful; see the notes after them.", "values": {"refractive_index_at_long_wavelengths": 2.13, "electronic_permittivity": 4.53, "refractive_index_at_589_nm": 2.26, "refractive_index_at_589_nm_by_polarisation": {"at 11° from a": 1.66, "at 43° from c": 2.32, "along b": 2.69}, "birefringence_at_long_wavelengths": 0.853, "birefringence_at_589_nm": 1.025, "abbe_number": null, "onset_of_direct_absorption_at_1_per_μm_eV": 2.95, "onset_above_band_gap_eV": 0.43, "onset_of_direct_absorption_at_10_per_μm_eV": 3.88, "direct_absorption_at_589_nm_per_μm": 0, "efficiency_of_an_ideal_solar_cell_0.5_μm_thick_by_direct_absorption_percent": 4.2}, "structure": {"cell": {"a": 6.387, "b": 2.729, "c": 6.167, "beta": 122.13}, "sites": [["Na", "2a", 0, 0, 0], ["Cu", "2d", 0, 0.5, 0.5], ["O", "4i", 0.1589, 0, 0.727]], "relaxed_in": "r²SCAN", "starting_structure": "a measured one from the Crystallography Open Database"}, "ground_state": {"method": "r²SCAN", "program": "dft", "energy_above_hull_meV_per_atom": 0, "magnetic_order": "none"}, "notes_on_the_results": {"notes": ["The shift to HSE06's gap, of 1.61 eV, is probably set by d or f levels. It would then be false for the other transitions, and this spectrum far from the real one.", "Every transition is moved up by 1.61 eV, which makes the least direct gap 2.91 eV, as in HSE06. The band gap in HSE06 is 2.52 eV, and without phonons nothing is absorbed between the two.", "The transition across r²SCAN's least direct gap, at a point near k = (0, 0.34, 0.5), is forbidden or nearly so: its Kane energy 2|p|²/m is under 0.01 eV. The first transition at that point whose mean Kane energy is 1 eV or more lies 1.97 eV higher.", "Some polarisation reaches 1 per μm at 2.92 eV, and at 3.15 eV all of them do, a spread of 0.23 eV. The first polarisation lies at 15° from c and the last perpendicular to the bc plane, 75° apart.", "Up to 10 eV, the mean ε₂, smoothed, has peaks of 13 at 4.5 eV, 3.5 at 6.7 eV, 2.0 at 8.3 eV and 3.5 at 9.5 eV.", "The mean index rises by 0.1250 from 656 to 486 nm, for an Abbe number of 10.1, which doesn't count, since with phonons the crystal would absorb some of that light across its indirect gap.", "Sunlight (AM1.5G) offers 6.0 mA/cm² above the band gap of 2.52 eV, of which a film 500 nm thick on a mirror, with no reflection at its front, absorbs 2.1 by direct transitions. With only the radiative loss of a perfect absorber with that gap, a film's efficiency would be 4.2%. With so indirect a gap a real film also absorbs with a phonon's help, as silicon does, and could be far more efficient. That is as uncertain as the absorption near the edge.", "The shift exceeds the gap that it corrects, so the strength of the absorption near the edge is uncertain.", "If this gap lies between the filled and the empty d levels of Cu, HSE06 may overstate it, since in pyrite it sets such levels over 1 eV farther apart than GW does (Zhang and Jiang, 2021, Front. Chem. 9, 747972). The onsets would then be too high, and the index too low.", "In hindsight, the test on AgO probably shows no error of HSE06's."], "on_the_method": {"known_error": "In our test on pyrite, in which so large a shift was set by d levels, this method put the edge of absorption over 1 eV too high."}}, "run_times": {"this_property": ["HSE06 single point with band energies (4 atoms, 432 k-points, bands at 9 k-points): 11 s on 16 vCPUs (AMD EPYC).", "r²SCAN single point with independent-particle optics, 2 runs (4 atoms, 810 k-points): 9 s (1 k-point for the optics, 6 empty bands) and 1.9 min (12 empty bands) on 4 vCPUs (AMD EPYC).", "Together these used 11 vCPU-minutes."]}}